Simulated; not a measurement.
{"formula": "GeAsSe", "space_group": "Pnna", "property": "effective masses", "method": {"name": "r²SCAN+rVV10 without spin–orbit coupling or phonons, as the bare bands' conductivity masses, averaged over each edge's carriers at 300 K", "program": "The DFT code and BoltzTraP2 26.3.1", "known_error": "In our tests against HSE06 with spin–orbit coupling, r²SCAN's mean masses were 8% off for the electrons of 12 semiconductors and 13% off for the holes of nine, which were mostly too light."}, "notes": ["The layers lie in the ab plane.", "A carrier's mass is the harmonic mean over directions.", "The distance to the next band is the least at one k-point, among the states within 0.1 eV of the edge.", "Coordinates of k are in the reciprocal axes of the conventional cell.", "The remaining notes are on the crystal's structure and ground state.", "The gap in r²SCAN+rVV10 is typically 20 to 30% too narrow, by our tests."], "values": {"electron_mass_mₑ": 0.5, "electron_masses_by_direction_mₑ": {"along b": 0.48, "along c": 0.49, "along a": 0.52}, "electron_mass_within_layers_mₑ": 0.5, "electron_density_of_states_mass_mₑ": 1.3, "effective_density_of_conduction_states_at_300_K_per_cm3": 3.5e+19, "conduction_bottom_at": "near k = (0.26, 0.35, 0.5)", "distance_to_the_next_conduction_band_eV": 0.0, "hole_mass_mₑ": 1.6, "hole_masses_by_direction_mₑ": {"along c": 1.1, "along b": 1.7, "along a": 2.5}, "hole_mass_within_layers_mₑ": 2.1, "hole_density_of_states_mass_mₑ": 4.6, "effective_density_of_valence_states_at_300_K_per_cm3": 2.5e+20, "valence_top_at": "near k = (0.29, 0, 0)", "distance_to_the_next_valence_band_eV": 0.0}, "structure": {"cell": {"a": 5.085, "b": 10.188, "c": 11.907}, "sites": [["Ge", "4c", 0.25, 0, 0.2343], ["Ge", "4d", 0.7052, 0.25, 0.25], ["As", "8e", 0.0785, 0.5855, 0.8688], ["Se", "8e", 0.0716, 0.6566, 0.39]], "relaxed_in": "r²SCAN+rVV10", "starting_structure": "a measured one from the Crystallography Open Database"}, "ground_state": {"method": "r²SCAN+rVV10", "program": "dft", "energy_above_hull_meV_per_atom": 0, "magnetic_order": "none"}, "run_times": {"this_property": ["r²SCAN+rVV10 single point with band energies, 6 runs (24 atoms, 16 k-points): from 15 s (bands at 24 k-points) to 3.2 min (bands at 320 k-points) on 16 vCPUs, summing to 11 min.", "r²SCAN+rVV10 single point with band energies (24 atoms, 16 k-points, bands at 2 k-points): 30 s on 4 vCPUs (AMD EPYC).", "BoltzTraP2, band interpolation and Boltzmann transport (24 atoms, 7 bands, 627 irreducible k-points): 10 s on 4 vCPUs (AMD EPYC).", "Together these used 2.9 vCPU-hours."]}}